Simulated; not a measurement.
{"formula": "Cu2SiTe3", "space_group": "Cc", "property": "band gap", "method": {"name": "HSE06, without phonons or spin–orbit coupling, but for the values that name the coupling", "program": "dft", "known_error": "In our tests on 80 compounds of Cu or Ag, HSE06 missed the measured gap by 0.35 eV on average, and was usually too narrow."}, "notes": ["HSE06's band edges were sought on its k-mesh, at points where the ground state's bands lie at or near their edges, and where its own levels pointed to a narrower gap. So a place that symmetry doesn't fix is usually taken from those bands, and is only rough.", "The change that spin–orbit coupling makes to the gap is from HSE06 made self-consistent with it.", "Coordinates of k are in the reciprocal axes of the conventional cell.", "The remaining notes are on the crystal's structure and ground state.", "The ground state's two gaps alone don't show whether spin–orbit coupling has inverted the bands."], "caution": "The crystal's structure or ground state is in some doubt; see the notes after the results.", "values": {"band_gap_eV": 0.88, "gap_type": "indirect", "valence_top_at": "Γ", "conduction_bottom_at": "near k = (0.34, 1, −0.36)", "least_direct_gap_eV": 1.0, "least_direct_gap_at": "Γ", "band_gap_with_spin_orbit_eV": 0.67, "least_direct_gap_with_spin_orbit_eV": 0.8}, "structure": {"cell": {"a": 7.191, "b": 12.532, "c": 7.208, "beta": 108.97}, "sites": [["Cu", "4a", 0, 0.0851, 0], ["Cu", "4a", 0.0127, 0.2534, 0.5045], ["Si", "4a", 0.0219, 0.415, 0.0201], ["Te", "4a", 0.3799, 0.084, 0.1345], ["Te", "4a", 0.3858, 0.2481, 0.6329], ["Te", "4a", 0.391, 0.4151, 0.1265]], "relaxed_in": "r²SCAN+rVV10", "starting_structure": "a calculated one from the Materials Project"}, "ground_state": {"method": "r²SCAN+rVV10", "program": "dft", "energy_above_hull_meV_per_atom": 21, "band_gap_eV": 0.4, "band_gap_with_spin_orbit_eV": 0.25, "magnetic_order": "none"}, "notes_on_the_results": {"notes": ["The remaining notes are on the crystal's structure and ground state.", "Only estimates put some other structures of this formula higher, so one may still be lower. They rest on stored DFT results in the DFT code's r²SCAN, shifted by a fit to the scale of the DFT code's r²SCAN+rVV10. Only the shift depends on structures that a learned potential relaxed."]}, "run_times": {"this_property": ["HSE06 single point with band energies, 3 runs (12 atoms): from 28 s (18 k-points, bands at 5 k-points) to 95 s (60 k-points, bands at 5 k-points) on 16 vCPUs, summing to 3.0 min.", "HSE06 single point, 3 runs (12 atoms): from 48 s (18 k-points) to 3.5 min (60 k-points) on 16 vCPUs, summing to 5.5 min.", "HSE06+SOC single point with band energies, 2 runs (12 atoms, 36 k-points): 5.3 min (bands at 5 k-points) and 5.5 min (bands at 2 k-points) on 32 vCPUs (AMD EPYC).", "Together these used 8.0 vCPU-hours."]}}